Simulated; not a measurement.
{"formula": "Pd5TeSe8", "space_group": "Cm", "property": "plasma frequency and Fermi velocity", "method": {"name": "r²SCAN", "program": "The DFT code and BoltzTraP2 26.3.1", "known_error": "In our tests on 28 metals, its plasma frequencies missed the measured ones by 13% in the median and were mostly too high, most of all in the magnets Fe and FeSn, at 1.7 and 2.6 times the measured."}, "notes": ["BoltzTraP2 interpolated the bands from 514 irreducible k-points. The sums over the Fermi surface are at 300 K, without spin–orbit coupling. The plasma frequency is Drude's, unscreened. All electrons are taken to have one mean free path λ, which isn't calculated. Correlations that make electrons heavier are left out."], "structure": {"cell": {"a": 19.533, "b": 3.711, "c": 8.765, "beta": 104.24}, "sites": [["Pd", "2a", 0, 0, 0], ["Pd", "2a", 0.037, 0, 0.3513], ["Pd", "2a", 0.3392, 0, 0.0033], ["Pd", "2a", 0.6357, 0, 0.6841], ["Pd", "2a", 0.6805, 0, 0.0382], ["Te", "2a", 0.8376, 0, 0.5973], ["Se", "2a", 0.1041, 0, 0.8741], ["Se", "2a", 0.1613, 0, 0.5131], ["Se", "2a", 0.255, 0, 0.176], ["Se", "2a", 0.4263, 0, 0.8305], ["Se", "2a", 0.5096, 0, 0.5208], ["Se", "2a", 0.5748, 0, 0.1866], ["Se", "2a", 0.7694, 0, 0.8293], ["Se", "2a", 0.9099, 0, 0.1652]], "relaxed_in": "r²SCAN", "starting_structure": "a calculated one from the Alexandria database"}, "values": {"plasma_frequency_eV": 2.03, "rms_fermi_velocity_1e5_m_per_s": 2.77, "resistivity_times_mean_free_path_1e-16_ohm_m2": 35.4, "lowest_plasma_frequency_eV": 1.4, "highest_plasma_frequency_eV": 2.7, "resistivity_times_mean_free_path_along_best_axis_1e-16_ohm_m2": 21.4, "resistivity_times_mean_free_path_along_worst_axis_1e-16_ohm_m2": 64.6}, "ground_state": {"method": "r²SCAN", "program": "dft", "energy_above_hull_meV_per_atom": 103, "magnetic_order": "none"}, "notes_on_the_results": {"notes": ["The plasma frequency is 2.70 eV along b, 1.75 at 22° from [101] and 1.40 at 20° from [10−1], with a root mean square of 2.03. On their own k-mesh, these sums have 0.45 states per eV and atom at the Fermi level.", "The resistivity times λ is 21.4 × 10⁻¹⁶ Ω m² along b, 44.6 at 18° from [101] and 64.6 at 24° from [10−1], with a harmonic mean of 35.4."]}, "run_times": {"this_property": ["r²SCAN single point with band energies, 5 runs (14 atoms, 192 k-points): from 36 s (bands at 74 k-points) to 2.2 min (bands at 320 k-points) on 16 vCPUs (Intel Xeon), summing to 7.5 min.", "BoltzTraP2, band interpolation and Boltzmann transport, 3 runs (14 atoms): from 3 s (6 bands, 74 irreducible k-points) to 4 s (7 bands, 514 irreducible k-points) on 4 vCPUs (AMD EPYC), summing to 10 s.", "Together these used 2.0 vCPU-hours."]}}